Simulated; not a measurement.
{"formula": "Y2Ir4AlSi3", "space_group": "P-4m2", "property": "relaxed structure and formation energy", "method": {"name": "r²SCAN", "program": "our DFT code", "known_error": "On alloys and other crystals with few anions or none in our tests, it missed measured formation enthalpies by 0.05 eV per atom and volumes by 1.5% on average. Its competing phases and elements may have used any of our builds. Put on one zero, their energies agreed within 0.13 meV per atom in nine of ten, but about one magnetic run in fifty ended in another state."}, "notes": ["A learned potential took the relaxation's first steps, and DFT finished it. No distortion of lower symmetry was looked for, except any that an order of spins or orbitals brings, so the crystal may be unstable against one.", "The values with spin–orbit coupling rest on a further run, with no atom moved. All the others leave it out. In our tests on six compounds, our DFT code and VASP differed by 0.01 eV per atom on average in the coupling's effect on the formation energy.", "The hull is built from a list of measured and predicted phases of these elements, in the same method. Most of those were relaxed by a learned potential and then loosely by DFT, which in a few left the potential's cell as it was.", "In our tests the cohesive energies of 22 transition metals missed by 0.4 eV per atom on average, and a compound carries its elements' errors in proportion.", "The states at the Fermi level are averaged over about 0.1 eV.", "A label such as Ir1 counts that element's sites, in the structure's order.", "The formation energy is relative to hcp Y (ferromagnetic in r²SCAN, unlike the real metal; the moments lower that metal by about 40 meV per Y atom), fcc Ir, fcc Al and diamond Si.", "Our list of phases has no other structure of this formula, so none was compared."], "structure": {"cell": {"a": 4.091, "c": 10.034}, "sites": [["Y", "2g", 0, 0.5, 0.2489], ["Ir", "1a", 0, 0, 0], ["Ir", "1b", 0.5, 0.5, 0], ["Ir", "2g", 0, 0.5, 0.6371], ["Al", "1c", 0.5, 0.5, 0.5], ["Si", "1d", 0, 0, 0.5], ["Si", "2g", 0, 0.5, 0.872]], "relaxed_in": "r²SCAN", "before_relaxation": {"source": "a calculated one from the Alexandria database", "space_group": "P-4m2", "cell": {"a": 4.12, "c": 10.061}, "sites": [["Y", "2g", 0, 0.5, 0.2491], ["Ir", "1a", 0, 0, 0], ["Ir", "1b", 0.5, 0.5, 0], ["Ir", "2g", 0, 0.5, 0.6361], ["Al", "1c", 0.5, 0.5, 0.5], ["Si", "1d", 0, 0, 0.5], ["Si", "2g", 0, 0.5, 0.8712]]}}, "values": {"formation_energy_eV_per_atom": -1.134, "energy_above_hull_meV_per_atom": 4, "cohesive_energy_eV_per_atom": 6.57, "band_gap_eV": 0.0, "states_at_fermi_level_per_eV_per_atom": 0.58, "unenhanced_sommerfeld_coefficient_mJ_per_K2_per_mol_of_atoms": 1.37, "density_g_per_cm3": 10.46, "volume_Å3_per_atom": 16.79, "magnetic_order": "none", "formation_energy_with_spin_orbit_eV_per_atom": -1.124, "band_gap_with_spin_orbit_eV": 0.0, "states_at_fermi_level_with_spin_orbit_per_eV_per_atom": 0.5, "dimensions_of_bonding": 3, "is_polar": false, "nearest_neighbours_Å": {"Ir–Si": 2.36, "Ir–Al": 2.46, "Y–Ir": 3.11}, "neighbours": {"Y": "8 Ir (4 at 3.11 and 4 at 3.23 Å), 6 Si (4 at 3.14 and 2 at 3.25 Å) and 2 Al at 3.25 Å [1 more Si at 3.78 Å]", "Ir1 and Ir2": "4 Si at 2.42 Å, 4 Ir at 2.89 Å and 4 Y at 3.23 Å", "Ir3": "3 Si (1 at 2.36 and 2 at 2.46 Å), 2 Al at 2.46 Å and 4 Y at 3.11 Å", "Al": "4 Ir at 2.46 Å, 4 Si at 2.89 Å and 4 Y at 3.25 Å [distorted cuboctahedron]", "Si1": "4 Ir at 2.46 Å, 4 Al at 2.89 Å and 4 Y at 3.25 Å [distorted cuboctahedron]", "Si2": "5 Ir (1 at 2.36 and 4 at 2.42 Å) and 4 Y at 3.14 Å"}, "shortest_distances_of_other_pairs_Å": {"Si–Si": 3.87}, "lowest_mixture_of_other_formulas": [{"formula": "YIr2Si2", "space_group": "I4/mmm", "share_of_atoms": 0.5, "formation_energy_eV_per_atom": -1.175, "structure_is_from": "the Materials Project"}, {"formula": "YIrSi", "space_group": "Pnma", "share_of_atoms": 0.3, "formation_energy_eV_per_atom": -1.143, "structure_is_from": "the Materials Project"}, {"formula": "IrAl", "space_group": "Pm-3m", "share_of_atoms": 0.2, "formation_energy_eV_per_atom": -1.037, "structure_is_from": "the Materials Project"}], "energy_above_that_mixture_meV_per_atom": 4}, "notes_on_the_results": {"notes": ["The relaxed crystal is itself among the listed phases, one from Alexandria.", "No lower state came from starting with parallel or opposed spins."]}, "run_times": {"relaxation_and_ground_state": ["The learned potential PET-MAD, first guess at the structure, which DFT may not use (10 atoms): 19 s on 4 vCPUs (AMD EPYC).", "Our DFT code, r²SCAN single point, 10 runs: from 9 s (10 atoms, 64 k-points, spin-polarised) to 56 s (20 atoms, 98 k-points, spin-polarised, light settings) on 4 vCPUs (AMD EPYC), summing to 4.1 min.", "Our DFT code, r²SCAN single point, 2 runs (20 atoms, 108 k-points, spin-polarised, light settings): 22 to 24 s each on 16 vCPUs (AMD EPYC).", "Our DFT code, r²SCAN relaxation, 2 runs (10 atoms): 14 s (256 k-points, 6 steps) and 16 s (576 k-points, 5 steps) on 16 vCPUs (AMD EPYC).", "Our DFT code, r²SCAN single point with band energies (10 atoms, 256 k-points, bands at 148 k-points): 12 s on 16 vCPUs (AMD EPYC).", "Our DFT code, r²SCAN single point with density of states (10 atoms, 147 k-points, 1,176-point k-mesh for the density of states): 25 s on 4 vCPUs (AMD EPYC).", "Our DFT code, r²SCAN+SOC single point with density of states (10 atoms, 147 k-points, 1,176-point k-mesh for the density of states): 28 s on 16 vCPUs (AMD EPYC).", "Together these used 50 vCPU-minutes."]}}